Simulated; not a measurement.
{"reaction": "GaH2(NHMe) → GaH2 + NHMe", "what": "Loss of NHMe from dihydrido(methylamido)gallium as a radical, in the gas", "ligands": {"NHMe": "methylamido"}, "about": "Each species is calculated as one uncharged molecule in vacuum, in its lowest form found, whatever its form in a real solid, liquid or vapour. Molecules are chosen to fill series, and some have never been made.", "series": ["Loss of NHMe from MH2(NHMe) as a radical, in the gas", "Loss of X from GaH2X as a radical, in the gas", "Loss of NHMe from Ga(NHMe)Z2 as a radical, in the gas"], "method": {"program": "The DFT code, in Gaussian basis sets, with all electrons and scalar relativity (X2C).", "structures": "Shapes, conformers and spins were searched with the learned potential OrbMol-v2. The lowest few of each spin were then relaxed in PBE0-D3(BJ), which also gave the harmonic vibrations. That used x2c-TZVPPall on C and H, and the energies' basis on other atoms.", "energies": "Single points on those structures, each with a search for lower electronic states, in x2c-TZVPPall (quadruple zeta from K on) with added diffuse functions, and with no counterpoise correction. Open shells are unrestricted, and so is a singlet where that lowers it. Each species has the spin that is lowest in ωB97M-V, which is the main method. ωB97M(2) is a double hybrid.", "CCSD(T)": "On restricted Hartree–Fock orbitals, in x2c-TZVPPall, plus MP2's change on going to x2c-QZVPPall with added diffuse functions. Hf to Hg instead have cc-pwCVTZ-PP and cc-pwCVQZ-PP, with core potentials. The valence is correlated, with any shells just under it, and the rest is frozen. It isn't extrapolated to a complete basis.", "thermal_terms": "An ideal gas at 1 bar, of rigid rotors with PBE0-D3(BJ)'s unscaled harmonic vibrations. The entropy of modes under about 100 cm⁻¹ is damped by Grimme's formula. Only one conformer counts, so entropies and free energies of floppy molecules are rough. All the methods share these terms, and the spin–orbit shift.", "charges_and_bond_orders": "Intrinsic charges and spin populations come from the DFT code's own form of intrinsic atomic orbitals, and bond orders are Wiberg–Mayer indices in similar orbitals.", "spin_orbit_coupling": "Only degenerate radicals' first-order lowering is counted, from their PBE0 orbitals, or for a free atom from the DFT code's built-in PBE atom."}, "check_against_measurements": "This reaction counts as unchecked, as the check had too few cases like it. On 36 measured main-group bond enthalpies (nearly all to H, halogens or alkyls, and none of them to Ga or In), ωB97M-V is off by a mean of 10 kJ/mol (3.1%), and passes the marks that were set beforehand.", "check_of_the_search": "Of 139 random reactions that were searched again, with 2.5 times the effort and other random starts, 0 of 263 species and 2 of 32 saddles came out over 4 kJ/mol lower. The largest fall in a barrier was 41 kJ/mol (13%). The reaction enthalpies moved by a mean of 0.1 kJ/mol (0.04%). That leaves out 1 whose repeat hadn't ended.", "products_less_reactants": {"enthalpy_at_298_K_kJ_per_mol": {"ωB97M-V": 359.4, "PBE0-D3(BJ)": 348.8, "r²SCAN-D4": 342.0, "ωB97M(2)": 370.9, "CCSD(T)": 371.3}, "agreement": "The 5 values agree on its sign. They span 29 kJ/mol, or 8% of ωB97M-V's.", "its_parts_kJ_per_mol": {"ωB97M-V electronic energy": 377.1, "spin–orbit shift": 0.0, "PBE0-D3(BJ) zero-point energy": -23.0, "heating to 298 K": 5.2}, "PBE0-D3(BJ)_entropy_at_298_K_J_per_mol_K": 167, "ωB97M-V_Gibbs_energy_at_1_bar_kJ_per_mol": {"298 K": 310, "500 K": 276, "700 K": 243}, "D3(BJ)_dispersion's_part_of_PBE0's_value_kJ_per_mol": 5.0}, "the_broken_bond_in_PBE0-D3(BJ)": {"ligand": "NHMe", "distances_Å": {"Ga–N": 1.805}, "bond_order": 1.11, "relaxed_force_constant_N_per_m": 383, "ligand's_intrinsic_charge_e": -0.28, "ligand's_Bader_charge_e": -0.53, "electronic_energy_to_part_the_unrelaxed_fragments_kJ_per_mol": 372, "their_relaxation_afterwards_kJ_per_mol": {"the rest": -3, "the ligand": -4}}, "ceilings_on_the_rate": {"method": "A rough ceiling, as no path was searched: the equilibrium constant, times the rate at which the two products would rejoin if every collision of hard spheres 5 Å across did so, and at most kT/h. A barrier to rejoining, a change of spin or the need to line up makes the real rate lower, perhaps by powers of ten. It's the forward rate alone, in the high-pressure limit, so a small molecule at a reactor's pressure can be far slower, and a surface far faster. The rates aren't checked against measurements, and an error of 10 kJ/mol changes one 8-fold at 300 °C. The methods share their entropies, whose error can be tenfold too, and isn't in the spread.", "200 °C": {"log10_of_the_rate_per_s": {"ωB97M-V": -21.0, "PBE0-D3(BJ)": -19.9, "r²SCAN-D4": -19.1, "ωB97M(2)": -22.3, "CCSD(T)": -22.3}, "spread_across_methods_in_powers_of_ten": 3.2, "in_ωB97M-V": {"set_by": "the products' parting", "ΔH_kJ_per_mol": 359, "log10_of_the_prefactor_of_exp(−ΔH/RT)_per_s": 18.6}}, "300 °C": {"log10_of_the_rate_per_s": {"ωB97M-V": -14.2, "PBE0-D3(BJ)": -13.2, "r²SCAN-D4": -12.6, "ωB97M(2)": -15.2, "CCSD(T)": -15.2}, "spread_across_methods_in_powers_of_ten": 2.7, "in_ωB97M-V": {"set_by": "the products' parting", "ΔH_kJ_per_mol": 358, "log10_of_the_prefactor_of_exp(−ΔH/RT)_per_s": 18.5}}, "400 °C": {"log10_of_the_rate_per_s": {"ωB97M-V": -9.3, "PBE0-D3(BJ)": -8.5, "r²SCAN-D4": -8.0, "ωB97M(2)": -10.2, "CCSD(T)": -10.3}, "spread_across_methods_in_powers_of_ten": 2.3, "in_ωB97M-V": {"set_by": "the products' parting", "ΔH_kJ_per_mol": 357, "log10_of_the_prefactor_of_exp(−ΔH/RT)_per_s": 18.4}}}, "species": [{"species": "GaH2(NHMe)", "name": "dihydrido(methylamido)gallium", "formula": "CH6GaN", "spin": "singlet", "starts_relaxed": {"by the learned potential": 24, "by DFT, until clearly higher": 1}, "in_PBE0-D3(BJ)": {"bonds_to_the_centre": [{"ligand": "H", "count": 2, "distances_Å": {"Ga–H": 1.545}, "bond_order": 0.94, "relaxed_force_constant_N_per_m": 234, "ligand's_intrinsic_charge_e": -0.15}, {"ligand": "NHMe", "count": 1, "distances_Å": {"Ga–N": 1.805}, "bond_order": 1.11, "relaxed_force_constant_N_per_m": 383, "ligand's_intrinsic_charge_e": -0.28}], "angles_degrees": {"H–Ga–H": [128], "H–Ga–N": [116, 117]}, "centre's_charge_e": {"intrinsic": 0.6, "Bader": 1.3}, "dipole_moment_D": 0.89, "highest_filled_level_eV": -6.75, "orbital_gap_eV": 5.92, "zero_point_energy_kJ_per_mol": 177.9, "entropy_at_298_K_J_per_mol_K": 303, "strongest_harmonic_infrared_bands_[cm⁻¹,km/mol]": [[530, 120], [650, 91], [734, 88], [2012, 290], [3005, 96]], "atoms_Å": "Ga 0.000 0.000 0.000; H -1.429 -0.155 0.566; H 0.478 -0.280 -1.444; C 2.669 0.791 0.870; N 1.270 0.568 1.149; H 2.877 0.561 -0.177; H 3.322 0.154 1.478; H 2.968 1.831 1.041; H 1.020 0.766 2.105"}}, {"species": "GaH2", "name": "gallium dihydride", "formula": "H2Ga", "spin": "doublet", "⟨S²⟩_in_ωB97M-V": 0.752, "starts_relaxed": {"by the learned potential": 8, "by DFT, until clearly higher": 3}, "in_PBE0-D3(BJ)": {"bonds_to_the_centre": [{"ligand": "H", "count": 2, "distances_Å": {"Ga–H": 1.58}, "bond_order": 0.95, "relaxed_force_constant_N_per_m": 196, "ligand's_intrinsic_charge_e": -0.14}], "angles_degrees": {"H–Ga–H": [121]}, "centre's_charge_e": {"intrinsic": 0.29, "Bader": 0.75}, "centre's_intrinsic_spin_population": 0.84, "dipole_moment_D": 0.19, "highest_filled_level_eV": -5.59, "orbital_gap_eV": 3.2, "zero_point_energy_kJ_per_mol": 26.4, "entropy_at_298_K_J_per_mol_K": 225, "strongest_harmonic_infrared_bands_[cm⁻¹,km/mol]": [[737, 116], [1803, 93], [1872, 370]], "atoms_Å": "Ga 0.000 0.000 0.000; H -1.482 -0.367 0.408; H 0.833 -0.936 -0.963"}}, {"species": "NHMe", "name": "methylaminyl radical", "formula": "CH4N", "smiles": "C[NH]", "spin": "doublet", "⟨S²⟩_in_ωB97M-V": 0.754}], "run_times": ["search over shapes, conformers and spins, with the learned potential OrbMol-v2, 3 runs (3 to 9 atoms): 15 to 52 s each on 4 vCPUs (AMD EPYC).", "PBE0-D3(BJ) relaxations and vibrations, in the DFT code, 3 runs (3 to 9 atoms): 23 to 71 s each on 4 vCPUs (AMD EPYC).", "single points in four functionals, with PBE0's charges and bond orders, in the DFT code, 3 runs (3 to 9 atoms): 19 to 57 s each on 4 vCPUs (AMD EPYC).", "CCSD(T) in a triple-zeta basis, and MP2 in a quadruple-zeta one, in the DFT code (9 atoms): 23 s on 8 vCPUs (AMD EPYC).", "CCSD(T) in a triple-zeta basis, and MP2 in a quadruple-zeta one, in the DFT code, 2 runs (3 to 6 atoms): 11 s each on 4 vCPUs (AMD EPYC).", "PBE0-D3(BJ) single points of the two unrelaxed fragments, in the DFT code (3 atoms): 8 s on 4 vCPUs (AMD EPYC)."]}